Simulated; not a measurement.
{"formula": "LaMgSi", "space_group": "C2/m", "property": "orbital make-up of the electronic states", "method": {"name": "r²SCAN, with Löwdin's projections of the states", "program": "our DFT code", "known_error": "In our tests on 61 crystals, our DFT code and VASP agreed within 0.05 eV on a centre and 1 point on a share nine times in ten, but another choice of orbitals often changes a share by 10 to 60% of itself, and typically moves a centre by 0.1 eV, or by 0.3 for an early metal's d and 0.7 for a metal's p."}, "notes": ["Our DFT code projects the states on free atoms' orbitals, made orthogonal by Löwdin's method, and our own script averages over energy, so counts and shares are approximate.", "A shell's centre is the mean energy of the middle 80% of its filled states, over all its element's atoms, and its marks are the means around their 10% and 90% points. Its count includes its share of the bonds, so a formally empty shell has one too.", "Energies are from the Fermi level, and states are counted down to −12 eV, or −17 for La 5d and Si 3p. A shell may have gaps between its marks, so its centre is a mean and needn't be a level. Weight in a distant band can pull a mark far out, and the centre too.", "Densities of states are of both spins, and are converged to about 5%, except beside narrow peaks and in dips. Those at the Fermi level are averaged over about 0.1 eV, so beside a steep edge they take in its tail.", "The rest of the states lies in shells that aren't named, such as most elements' outer s, or in no orbital, as between the atoms. Most metals' empty p shells aren't projected on, so their neighbours' counts and shares take in part of that weight.", "The d shell of La is wide enough to take in part of the neighbours' states, so its weight in the filled states and at the Fermi level can be too high.", "The f shell of La is empty in the free atom, so its count is mixed in from other states, and its weight in the filled states and at the Fermi level depends much on the projection."], "caution": "The crystal's structure or ground state is in some doubt; see the notes after the results.", "structure": {"cell": {"a": 11.237, "b": 4.394, "c": 7.509, "beta": 126.64}, "sites": [["La", "4i", 0.071, 0, 0.3246], ["Mg", "4i", 0.3136, 0, 0.9171], ["Si", "4i", 0.3571, 0, 0.3245]], "relaxed_in": "r²SCAN", "starting_structure": "a calculated one from the Alexandria database"}, "values": {"filled_shells": {"La 5d": {"electrons_per_atom": 2.4, "centre_eV": -1.72, "lower_mark_eV": -5.8, "upper_mark_eV": -0.2}, "La 4f": {"electrons_per_atom": 0.1, "centre_eV": -1.49, "lower_mark_eV": -4.3, "upper_mark_eV": -0.3}, "Si 3p": {"electrons_per_atom": 3.3, "centre_eV": -2.26, "lower_mark_eV": -4.5, "upper_mark_eV": -0.8}}, "states_at_the_fermi_level_per_eV_per_atom": 0.39, "mean_states_per_eV_per_atom_in_ranges_from_the_fermi_level": {"−1.5 to 0 eV": 0.6, "−0.3 to 0 eV": 0.54, "0 to 0.3 eV": 0.36, "0 to 1.5 eV": 0.57}, "shares_at_the_fermi_level_percent": {"La 5d": 69, "Si 3p": 11, "La 4f": 3, "the rest": 16}, "states_at_the_fermi_level_per_eV_per_atom_of_its_element": {"La 5d": 0.81, "La 4f": 0.037, "Si 3p": 0.13}}, "ground_state": {"method": "r²SCAN", "program": "our DFT code", "energy_above_hull_meV_per_atom": 66, "magnetic_order": "none"}, "notes_on_the_results": {"notes": ["Within 1.5 eV of the Fermi level the density of states, per eV and atom and averaged over about 0.1 eV, is highest (0.87) at the upper end of that range. Within 1.5 eV of the Fermi level it is lowest (0.33) at +0.10 eV.", "The remaining notes are on the crystal's structure and ground state.", "Another structure of this formula, one from Alexandria in space group I4/mmm, lies 42 meV per atom below the crystal."]}, "run_times": {"this_property": ["Our DFT code, r²SCAN single point with density of states (6 atoms, 9×9×9 k-mesh, 17×17×17 k-mesh for the density of states): 46 s on 16 vCPUs (Intel Xeon)."]}}